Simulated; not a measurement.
{"formula": "Ni8Ge2As", "space_group": "C2/m", "property": "relaxed structure and formation energy", "method": {"name": "r²SCAN", "program": "dft", "known_error": "On alloys and other crystals with few anions or none in our tests, it missed measured formation enthalpies by 0.05 eV per atom and volumes by 1.5% on average. Its competing phases and elements may have used any of our builds. Put on one zero, their energies agreed within 0.13 meV per atom in nine of ten, but about one magnetic run in fifty ended in another state."}, "notes": ["A learned potential took the relaxation's first steps, and DFT finished it. No distortion of lower symmetry was looked for, except any that an order of spins or orbitals brings, so the crystal may be unstable against one.", "The hull is built from a list of measured and predicted phases of these elements, in the same method. Most of those were relaxed by a learned potential and then loosely by DFT, which in a few left the potential's cell as it was.", "In our tests the cohesive energies of 22 transition metals missed by 0.4 eV per atom on average, and a compound carries its elements' errors in proportion.", "The states at the Fermi level are averaged over about 0.1 eV.", "A label such as Ni1 counts that element's sites, in the structure's order.", "The formation energy is relative to ferromagnetic fcc Ni, diamond Ge and black As (not its usual form).", "Our list of phases has no other structure of this formula, so none was compared."], "structure": {"cell": {"a": 12.89, "b": 3.814, "c": 5.563, "beta": 111.56}, "sites": [["Ni", "4i", 0.0962, 0, 0.4449], ["Ni", "4i", 0.1667, 0, 0.9311], ["Ni", "4i", 0.3163, 0, 0.7462], ["Ni", "4i", 0.4763, 0, 0.2313], ["Ge", "4i", 0.3142, 0, 0.3257], ["As", "2a", 0, 0, 0]], "relaxed_in": "r²SCAN", "before_relaxation": {"source": "a calculated one from the Alexandria database", "space_group": "C2/m", "cell": {"a": 13.042, "b": 3.85, "c": 5.617, "beta": 111.08}, "sites": [["Ni", "4i", 0.0965, 0, 0.4459], ["Ni", "4i", 0.167, 0, 0.9308], ["Ni", "4i", 0.3181, 0, 0.749], ["Ni", "4i", 0.4757, 0, 0.2328], ["Ge", "4i", 0.3124, 0, 0.3253], ["As", "2a", 0, 0, 0]]}}, "values": {"formation_energy_eV_per_atom": -0.173, "energy_above_hull_meV_per_atom": 73, "cohesive_energy_eV_per_atom": 4.52, "band_gap_eV": 0.0, "states_at_fermi_level_per_eV_per_atom": 0.58, "unenhanced_sommerfeld_coefficient_mJ_per_K2_per_mol_of_atoms": 1.36, "density_g_per_cm3": 9.01, "volume_Å3_per_atom": 11.56, "magnetic_order": "none", "dimensions_of_bonding": 3, "is_polar": false, "nearest_neighbours_Å": {"Ni–As": 2.32, "Ni–Ge": 2.32}, "neighbours": {"Ni1": "1 As at 2.33 Å, 2 Ge at 2.35 Å and 7 Ni at 2.47 to 2.77 Å", "Ni2": "3 Ge (1 at 2.32 and 2 at 2.45 Å), 1 As at 2.32 Å and 8 Ni at 2.50 to 2.76 Å", "Ni3": "3 Ge (1 at 2.33 and 2 at 2.48 Å) and 8 Ni at 2.50 to 2.73 Å", "Ni4": "1 Ge at 2.34 Å, 2 As at 2.38 Å and 8 Ni at 2.47 to 2.85 Å", "Ge": "9 Ni at 2.32 to 2.48 Å", "As": "8 Ni (2 at 2.32, 2 at 2.33 and 4 at 2.38 Å) [distorted AsNi₈ cube]"}, "shortest_distances_of_other_pairs_Å": {"Ge–Ge": 3.53}, "lowest_mixture_of_other_formulas": [{"formula": "Ni3Ge", "space_group": "Pm-3m", "share_of_atoms": 0.727, "formation_energy_eV_per_atom": -0.244, "structure_is_from": "the Materials Project"}, {"formula": "Ni12As5", "space_group": "I4/m", "share_of_atoms": 0.189, "formation_energy_eV_per_atom": -0.224, "structure_is_by_analogy": true}, {"formula": "Ni11As8", "space_group": "P4_12_12", "share_of_atoms": 0.084, "formation_energy_eV_per_atom": -0.309, "structure_is_from": "the Materials Project"}], "energy_above_that_mixture_meV_per_atom": 73}, "notes_on_the_results": {"notes": ["No lower state came from starting with parallel or opposed spins."]}, "run_times": {"relaxation_and_ground_state": ["The learned potential PET-OMat, first guess at the structure, which DFT may not use (11 atoms): 10 s on 4 vCPUs (Intel Xeon).", "r²SCAN single point, 2 runs (11 atoms): 29 s (243 k-points, light settings) and 33 s (72 k-points, spin-polarised) on 4 vCPUs (Intel Xeon).", "r²SCAN single point, 9 runs (11 atoms): from 7 s to 33 s (both of those: 243 k-points, spin-polarised, light settings) on 16 vCPUs, summing to 2.2 min.", "r²SCAN relaxation (11 atoms, 320 k-points, 9 steps): 11 s on 16 vCPUs (AMD EPYC).", "r²SCAN single point with band energies (11 atoms, 360 k-points, bands at 483 k-points): 17 s on 16 vCPUs (AMD EPYC).", "Together these used 48 vCPU-minutes."]}}